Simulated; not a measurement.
{"formula": "C5H6O6U", "space_group": "P2_1/c", "property": "band gap", "method": {"name": "HSE06, without phonons or spin–orbit coupling, but for the values that name the coupling", "program": "dft", "known_error": ""}, "notes": ["The change that spin–orbit coupling makes to the gap is from HSE06 made self-consistent with it.", "HSE06's band edges weren't searched for again with the coupling, so its gap with that may really be narrower.", "Coordinates of k are in the reciprocal axes of the conventional cell."], "caution": "The crystal's structure or ground state is in some doubt; see the notes after the results.", "structure": {"cell": {"a": 5.912, "b": 9.172, "c": 13.87, "beta": 88.69}, "sites": [["U", "4e", 0.0822, 0.219, 0.0047], ["H", "4e", 0.1413, 0.6312, 0.7588], ["H", "4e", 0.2522, 0.1052, 0.7459], ["H", "4e", 0.2813, 0.5839, 0.2717], ["H", "4e", 0.3656, 0.0899, 0.3294], ["H", "4e", 0.3872, 0.6742, 0.6948], ["H", "4e", 0.42, 0.5869, 0.8721], ["C", "4e", 0.1834, 0.5315, 0.128], ["C", "4e", 0.2315, 0.0191, 0.1517], ["C", "4e", 0.298, 0.5832, 0.7296], ["C", "4e", 0.3128, 0.4996, 0.2175], ["C", "4e", 0.4354, 0.5162, 0.8093], ["O", "4e", 0.0671, 0.6464, 0.1225], ["O", "4e", 0.1128, 0.5293, 0.5813], ["O", "4e", 0.1678, 0.7404, 0.4241], ["O", "4e", 0.1992, 0.0591, 0.5591], ["O", "4e", 0.281, 0.1518, 0.1518], ["O", "4e", 0.3331, 0.1898, 0.9345]], "relaxed_in": "r²SCAN+rVV10", "starting_structure": "a measured one from the Crystallography Open Database"}, "values": {"band_gap_eV": 4.66, "gap_type": "direct", "valence_top_at": "zone-boundary point k = (0.5, 0, 0)", "conduction_bottom_at": "zone-boundary point k = (0.5, 0, 0)", "least_direct_gap_eV": 4.66, "band_gap_with_spin_orbit_eV": 4.41, "least_direct_gap_with_spin_orbit_eV": 4.41}, "ground_state": {"method": "r²SCAN+rVV10", "program": "dft", "energy_above_hull_meV_per_atom": 128, "band_gap_eV": 2.9, "band_gap_with_spin_orbit_eV": 2.58, "magnetic_order": "none"}, "notes_on_the_results": {"notes": ["The conduction bands are as low at the zone-boundary point k = (0.5, 0.5, 0.5), to within 0.01 eV.", "A uranyl group also absorbs light from about 2.5 eV (Skrodzki et al., 2018, Sci. Rep. 8, 11629), by an excitation within the group, which a band gap leaves out.", "The remaining notes are on the crystal's structure and ground state.", "Its volume ends 5% smaller than in the measured structure from which it began. The calculation leaves out thermal and zero-point expansion.", "The ground state's band edges weren't searched for again with spin–orbit coupling, so its gap with that may be too wide."]}, "run_times": {"this_property": ["HSE06 single point with band energies (72 atoms, 18 k-points, bands at 6 k-points): 9.1 min on 32 vCPUs (AMD EPYC).", "HSE06 single point with band energies (72 atoms, 6 k-points, bands at 3 k-points): 5.5 min on 16 vCPUs (AMD EPYC).", "HSE06+SOC single point with band energies (72 atoms, 6 k-points, bands at 3 k-points): 16 min on 32 vCPUs (Intel Xeon).", "Together these used 15 vCPU-hours."]}}